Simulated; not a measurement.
{"formula": "K3LiNp2O6", "space_group": "C2/m", "property": "magnetic ground state among collinear orders", "method": {"name": "r²SCAN", "program": "dft", "known_error": "On compounds of Ce, Yb and the actinides in our tests, it told rightly whether a magnet has a net moment or is an antiferromagnet in 29 of 41, and gave moments to 30 of 43 that have no magnetic order."}, "notes": ["The moments are spins alone, and a site's is that within a sphere whose radius is about 0.4 of its atom's shortest bond.", "The values with spin–orbit coupling rest on a further run, with no atom moved and the spins started along c. All the others leave it out. A small change in an actinide's spin doesn't show that the coupling matters little.", "A partly filled 5f shell has several states in r²SCAN, and a calculation can end in one that is up to 0.1 eV per atom above the lowest, with another gap and another ranking of the magnetic orders.", "The moments on neptunium are the spins alone, without the orbital moment, which opposes the spin and is usually as large or larger. The real moments on neptunium, and their order, may be quite different, or they may vanish.", "The fillings of the 5f orbitals in these states weren't compared, so some of the difference between them may not be a coupling of the spins.", "r²SCAN puts the filled 5f levels of neptunium too high and the empty ones too low, so the real gap may be much wider than r²SCAN's, as it was by 1.5 to 2 eV in our tests of three dioxides.", "With spin–orbit coupling a gap in r²SCAN is usually too narrow, so it needn't be nearer the real one than the gap without."], "caution": "Some of these results are doubtful; see the notes after them.", "structure": {"cell": {"a": 6.008, "b": 10.462, "c": 6.465, "beta": 107.56}, "sites": [["K", "2a", 0, 0, 0], ["K", "4g", 0, 0.3458, 0], ["Li", "2d", 0, 0.5, 0.5], ["Np", "4h", 0, 0.167, 0.5], ["O", "4i", 0.2072, 0, 0.6863], ["O", "8j", 0.2444, 0.3191, 0.6939]], "relaxed_in": "r²SCAN", "starting_structure": "a calculated one from the Alexandria database"}, "values": {"magnetic_order": "antiferromagnetic", "kind_of_order_is_decided_in_this_method": true, "net_moment_μB_per_formula_unit": 0.0, "site_moments_μB": {"Np": [2.61, -2.61]}, "with_spin_orbit": {"sizes_of_spin_moments_μB": {"Np": 2.47}}, "without_it_on_the_same_k_points": {"sizes_of_spin_moments_μB": {"Np": 2.61}}, "list_of_orders": [{"order": "the ground state's order (spins opposed in 1/4 of the Np–Np pairs at 3.46 Å, half at 3.49 Å, none at 6.47 Å and 1/4 at 6.50 Å)", "energy_meV_per_magnetic_atom": -127}, {"order": "spins opposed in none of the Np–Np pairs at 3.46 Å, none at 3.49 Å, all at 6.47 Å and all at 6.50 Å", "energy_meV_per_magnetic_atom": 0.0}, {"order": "parallel spins", "energy_meV_per_magnetic_atom": 0}, {"order": "spins opposed in none of the Np–Np pairs at 3.46 Å, all at 3.49 Å, all at 6.47 Å and all at 6.50 Å", "energy_meV_per_magnetic_atom": 12.6}, {"order": "spins opposed in all of the Np–Np pairs at 3.46 Å, none at 3.49 Å, all at 6.47 Å and none at 6.50 Å", "energy_meV_per_magnetic_atom": 27}]}, "ground_state": {"method": "r²SCAN", "program": "dft", "energy_above_hull_meV_per_atom": 40}, "notes_on_the_results": {"notes": ["By their coarse meshes of k-points, the list's energies can be several meV off.", "Spins are opposed in 1/4 of the Np–Np pairs at 3.47 Å and in half at 3.50 Å.", "This is the lowest state found from 14 collinear starts. The list's distances and energies, per Np, are from rougher runs with fewer k-points, on the structure relaxed from parallel spins. With the two compared states relaxed and with the full k-points, this state lies 128 meV per Np below parallel spins. The list leaves out further states, from +12.7 up.", "The ground state's band edges weren't searched for again with spin–orbit coupling, so its gap with that may be too wide."]}}